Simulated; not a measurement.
{"step": "Al(N(CH3)2)3* + RuCl2(CO)3* → Al(N(CH3)2)3Cl* + RuCl(CO)3*", "face": "RuAl(110)", "about": "Part of a network of reactions for the thermal atomic layer deposition of RuAl on itself. The slab was cut from the crystal at rev-vdW-DF2's lattice (a = 2.993 Å), and is 6.3 Å thick, with its lowest 50% of atoms held and Al and Ru outermost. In rev-vdW-DF2 its surface energy is 42% above that of the lowest face that was tried, (100), at chemical potentials midway between those of the film's equilibria with its two neighbouring solids. In rev-vdW-DF2's tests of this slab with Cl, CO and an adatom, a finer k-mesh than the energies' moved an energy of adsorption by up to 0.007 eV (0.4%), a wider cell (where the site was the same) by 0.01 eV (0.6%), and more held layers by 0.05 eV (2.7%), where the percentages are of those energies' mean size. The clean slab has no moment in rev-vdW-DF2, but r²SCAN+rVV10 has a magnetic state that is 1 meV an atom lower, which isn't used.", "method": "Plane-wave PAW DFT in our DFT code. rev-vdW-DF2 made the structures and vibrations, from starts that learned potentials proposed, and r²SCAN+rVV10, optB88-vdW and RPBE are single points on those structures. optB88-vdW is close kin to rev-vdW-DF2, so their agreement shows little, and RPBE has no dispersion, so it binds large fragments too weakly. A star marks what is adsorbed. Each fragment is alone in its cell on a clean face, where a film that grows is crowded and rough. Energies are electronic, with no zero-point energy unless they say so. The slab is Al56Ru56, with its lowest 56 atoms held, in a cell of 1.77 nm² by 25 Å, with a dipole correction. Its k-mesh is 2×2 shifted for structures and 3×3 shifted for energies, which are extrapolated from a Gaussian smearing of 0.2 eV. Each energy had a search for lower electronic states. rev-vdW-DF2's also tested for a magnet, and the other methods have spin only where it found one. Wavenumbers are with the slab held still, so by the reduced mass the stretch of a bond to one of its atoms is too low, by up to about half where that atom is much the lighter. Reactants and products are each at their lowest found, and apart, from runs that aren't among those timed here. For a metal complex that any cycle doses, a whole silane, H2, O2, O3 and N2O, that is only among the forms in which it lands from the gas. Atoms count as bonded within 1.22 times the sum of their covalent radii plus 0.1 Å, and hollows of different stacking aren't told apart.", "search": "The learned potential PET-MAD began 54 scans and 120 guesses with the bonds half made, and refined the lowest, which it also tried at 72 other places. Another learned potential climbed from 32 copies of the lowest tops. DFT tried 2 of the lowest paths, and a lower one may exist. Moves between sites and conformers are taken to be faster than the step. One calculator jumped between all these structures, which is the likely cause of any warning on its trajectory's energy. This is a second and harder search, whose top is given in place of the first one's.", "known_errors": ["Against 15 barriers of small molecules on Ru, Rh, Ir and NiAl, derived from measurements (three are those of functionals that match molecular beams, one of them RPBE), the mean absolute error was 0.41 eV (46% of the mean size) in rev-vdW-DF2, 0.50 (55%) in r²SCAN+rVV10, 0.35 (39%) in optB88-vdW and 0.16 (18%) in RPBE. On average rev-vdW-DF2 put the 7 from the gas 0.56 eV (77%) too low, the 5 splittings on the surface 0.29 eV (31%) too low and the 3 recombinations 0.28 eV (22%) too high. In rev-vdW-DF2, 29 differences between them of over 0.2 eV (0.87 on average) were 58% off, and 86% had the right sign. So rev-vdW-DF2 missed our pass mark (0.2 eV and 25%, with differences under 50% off and 85% right in sign). RPBE met it. Trends between faces are barely tested. No measured case had a halogen, a precursor or a large ligand, or was on Mo or a silicide.", "In all 26 whole reactions that were checked against tabulated enthalpies (of metal halides, carbonyls and RuO₄), all four methods put the way from the gaseous precursor to the film too far uphill, by a mean 1.6 to 1.9 eV a molecule (47% to 57% of the mean size). Their spread doesn't show this error, and how it's shared among the steps is unknown.", "A random 162 steps were searched again on PET-MAD alone, about three times as hard and from another seed. In rev-vdW-DF2 its top was over 0.1 eV lower (about 14% of a typical barrier) in 24, and that much higher in 11. Only 10 of the lower ones were converged saddles that lead to the products, and those were at most 0.5 eV lower.", "As a test of the program alone, VASP made r²SCAN+rVV10 single points on the same structures for 1099 steps of smaller fragments without spin. Its barriers differed from our DFT code's by a mean 0.004 eV (0.6% of their mean size), and by at most 0.03."], "outcome": "The top is a saddle that was converged on DFT's forces, with a negative curvature along its mode. DFT relaxations from its two sides gave the structures before and after it. Those could stop at 0.05 eV/Å, so either may be a shelf and no true minimum.", "top_above_the_reactants_eV": {"rev-vdW-DF2": 1.53, "r²SCAN+rVV10": 1.56, "optB88-vdW": 1.45, "RPBE": 1.98, "range": "0.53 eV, 33% of their mean size (0.11 eV without RPBE)"}, "reaction_energy_eV": {"rev-vdW-DF2": -0.44, "r²SCAN+rVV10": -0.52, "optB88-vdW": -0.47, "RPBE": -0.07, "range": "0.45 eV, 120% of their mean size (0.08 eV without RPBE)", "signs": "agree"}, "rates": {"about": "By transition-state theory, at kT/h over the highest in free energy of the top and the two sides, with no tunnelling, diffusion or count of equivalent paths. Where two fragments meet, a constant is per site, and is to be multiplied by both coverages. The adsorbate's atoms vibrate harmonically on a rigid slab, with imaginary modes and those under 50 cm⁻¹ raised to that, which understates the entropy of what is loosely bound.", "°C": [200, 300, 400], "forward": {"rev-vdW-DF2_zero_point_change_to_the_top_eV": 0.06, "rev-vdW-DF2_prefactor_over_the_top_at_300_°C_per_s": "3.1e+11", "log10_rate_constant_per_s": {"rev-vdW-DF2": [-5.4, -2.4, -0.4], "r²SCAN+rVV10": [-5.7, -2.7, -0.6], "optB88-vdW": [-4.5, -1.8, 0.2], "RPBE": [-10.2, -6.4, -3.8], "range": [5.7, 4.6, 4.0], "range_without_RPBE": [1.2, 0.9, 0.8]}}, "backward": {"rev-vdW-DF2_zero_point_change_to_the_top_eV": 0.01, "rev-vdW-DF2_prefactor_over_the_top_at_300_°C_per_s": "3.2e+12", "log10_rate_constant_per_s": {"rev-vdW-DF2": [-8.5, -4.9, -2.3], "r²SCAN+rVV10": [-9.7, -5.8, -3.1], "optB88-vdW": [-8.0, -4.5, -1.9], "RPBE": [-9.4, -5.6, -2.9], "range": [1.7, 1.3, 1.2], "range_without_RPBE": [1.7, 1.3, 1.2]}}}, "in_rev-vdW-DF2": {"apart": {"Al(N(CH3)2)3*": "Al to 1 Al and 2 Ru; N to 1 Ru (×2); H to 1 Ru", "RuCl2(CO)3*": "Ru to 2 Al and 2 Ru; C to 1 Al and 2 Ru (×2); O to 1 Ru (×2); Cl to 2 Ru (×2)", "Al(N(CH3)2)3Cl*": "Al to 1 Al and 2 Ru; N to 1 Ru (×2); N to 1 Al", "RuCl(CO)3*": "Ru to 2 Al and 2 Ru; C to 1 Al and 2 Ru (×3); O to 1 Ru (×2); Cl to 2 Ru"}, "along_the_path": {"before": {"eV_against_the_top_on_the_structures_mesh": -1.27, "parting_Ru29–Cl36_Å": 2.34, "forming_Al1–Cl36_Å": 5.55, "bonded": "Al to 1 Al and 2 Ru; N to 1 Ru (×2); Ru to 2 Al and 2 Ru; C to 1 Al and 2 Ru (×3); O to 1 Ru (×2); Cl to 1 Ru"}, "top": {"eV_against_the_top_on_the_structures_mesh": 0.0, "parting_Ru29–Cl36_Å": 3.03, "forming_Al1–Cl36_Å": 3.62, "bonded": "Al to 1 Al and 2 Ru; N to 1 Ru (×2); Ru to 2 Al and 2 Ru; C to 1 Al and 2 Ru (×3); O to 1 Ru (×2); Cl to 1 Ru"}, "after": {"eV_against_the_top_on_the_structures_mesh": -1.32, "parting_Ru29–Cl36_Å": 4.33, "forming_Al1–Cl36_Å": 2.15, "bonded": "N to 1 Ru (×2); Ru to 2 Al and 2 Ru; C to 1 Al and 2 Ru (×3); O to 1 Ru (×2); Cl to 1 Ru"}}, "at_the_top": {"bonds_to_the_slab_Å": {"Al1–Ru(s)": [2.72, 2.79], "Al1–Al(s)": [2.9], "N15–Ru(s)": [2.18], "N24–Ru(s)": [2.23], "Ru29–Al(s)": [2.49, 2.62], "Ru29–Ru(s)": [2.69, 2.83], "C30–Ru(s)": [1.97, 2.06], "C30–Al(s)": [2.39], "C32–Ru(s)": [2.12, 2.24], "C32–Al(s)": [2.19], "O33–Ru(s)": [2.21], "C34–Ru(s)": [2.15, 2.16], "C34–Al(s)": [2.21], "O35–Ru(s)": [2.17], "Cl37–Ru(s)": [2.52]}, "own_bonds_Å": {"Al1–N6": 1.83, "C2–N6": 1.45, "N6–C7": 1.45, "Al1–N15": 1.95, "C11–N15": 1.47, "N15–C16": 1.48, "Al1–N24": 1.94, "C20–N24": 1.47, "N24–C25": 1.48, "Ru29–O31": 2.24, "C30–O31": 1.24, "Ru29–C32": 2.02, "C32–O33": 1.24, "Ru29–C34": 2.01, "C34–O35": 1.25, "Ru29–Cl37": 2.56}, "bader_charge_e": -2.71, "bader_charges_e": {"Al1": 2.17, "C2": 0.35, "N6": -1.31, "C7": 0.35, "C11": 0.3, "N15": -1.24, "C16": 0.31, "C20": 0.3, "N24": -1.27, "C25": 0.29, "Ru29": 0.25, "C30": 0.35, "O31": -1.09, "C32": 0.26, "O33": -1.05, "C34": 0.28, "O35": -1.03, "Cl36": -0.49, "Cl37": -0.51}, "work_function_eV": {"clean": 4.91, "with_it": 4.81}, "d_band_centre_of_the_bonded_atoms_when_clean_eV": -0.83, "largest_move_of_a_slab_atom_Å": 0.32, "wavenumbers_cm-1": "94i 58 70 79 87 98 107 113 125 132 141 152 155 162 171 173 182 194 200 202 212 215 220 223 234 239 241 254 264 290 297 303 312 332 333 337 338 346 361 363 379 381 381 395 400 404 426 456 465 474 517 550 582 584 900 905 961 998 1001 1041 1056 1059 1062 1087 1095 1098 1106 1107 1149 1186 1188 1231 1368 1374 1382 1386 1393 1396 1403 1404 1407 1414 1423 1426 1427 1431 1435 1441 1442 1449 1456 1461 1466 2712 2795 2853 2860 2868 2879 2888 2911 2915 2918 2921 2937 2999 3012 3023 3025 3055 3074", "structure_Å": "Al1 0.00 0.00 2.43; C2 -2.09 0.95 4.28; H3 -2.55 0.29 5.04; H4 -2.70 0.91 3.37; H5 -2.14 1.98 4.65; N6 -0.72 0.56 4.02; C7 0.10 0.77 5.19; H8 0.19 1.85 5.44; H9 1.11 0.36 5.06; H10 -0.35 0.26 6.07; C11 0.00 -2.89 2.87; H12 0.98 -2.99 2.39; H13 0.16 -2.74 3.96; H14 -0.53 -3.85 2.74; N15 -0.79 -1.78 2.32; C16 -2.14 -1.92 2.93; H17 -2.06 -2.02 4.03; H18 -2.63 -2.83 2.52; H19 -2.78 -1.06 2.70; C20 2.77 -0.70 2.97; H21 3.82 -0.55 2.67; H22 2.74 -0.68 4.08; H23 2.47 -1.70 2.63; N24 1.90 0.35 2.41; C25 2.43 1.64 2.90; H26 3.41 1.85 2.40; H27 2.63 1.60 3.99; H28 1.74 2.47 2.72; Ru29 -1.96 5.71 1.84; C30 -4.41 6.25 1.40; O31 -4.04 6.11 2.57; C32 -2.48 3.78 1.52; O33 -3.15 2.95 2.16; C34 0.00 5.47 1.48; O35 1.02 5.79 2.11; Cl36 -0.39 3.51 3.22; Cl37 -1.27 8.11 2.35; Al(s) -0.82 1.30 -0.04; Ru(s) 1.63 0.45 0.20; Ru(s) -0.92 -1.26 0.20; Al(s) -0.88 6.60 -0.21; Al(s) -3.34 4.83 -0.20; Ru(s) -3.35 7.38 0.04; Ru(s) -0.78 3.88 0.26; Ru(s) -5.78 5.69 0.09; Ru(s) -3.26 2.27 0.06; Ru(s) 1.57 5.66 0.02; Ru(s) -0.95 9.10 0.06"}}, "notes": ["Whatever has over nine atoms other than H is in a wider cell than the rest. Each energy is taken against its own cell's clean slab."], "run_times": ["a search for a fragment's poses with the learned potential PET-MAD (140 atoms): 5,191 s on 16 vCPUs (Intel Xeon 6975P-C).", "a search for a step's saddles with the learned potential PET-MAD (149 atoms): 11,033 s on 16 vCPUs (AMD EPYC 9755).", "rev-vdW-DF2 search for a saddle and its ends in our DFT code, with the learned potential PET-MAD choosing the steps (149 atoms): 3,776 s on 16 vCPUs (AMD EPYC 9755).", "rev-vdW-DF2 relaxation of a slab in our DFT code (112 atoms): 59 s on 16 vCPUs (Intel Xeon).", "rev-vdW-DF2 single point on a slab in our DFT code, with a search for lower electronic states, 3 runs (112 to 149 atoms): 43 to 1,998 s each on 16 vCPUs (AMD EPYC, AMD EPYC 9755, Intel Xeon).", "r²SCAN+rVV10 single point on a slab in our DFT code, with a search for lower electronic states, 2 runs (112 to 149 atoms): 177 to 636 s each on 16 vCPUs (AMD EPYC, AMD EPYC 9755).", "optB88-vdW single point on a slab in our DFT code, with a search for lower electronic states, 2 runs (112 to 149 atoms): 250 to 302 s each on 16 vCPUs (AMD EPYC 9755, Intel Xeon).", "RPBE single point on a slab in our DFT code, with a search for lower electronic states, 2 runs (112 to 149 atoms): 69 to 150 s each on 16 vCPUs (AMD EPYC, AMD EPYC 9755).", "searches for saddles and their ends with a learned potential, and not DFT (149 atoms): 18 s on one shared H100.", "rev-vdW-DF2 force constants of an adsorbate by finite differences in our DFT code, 7 runs (149 atoms): 1,458 to 2,400 s each on 16 vCPUs (AMD EPYC 9755, Intel Xeon 6975P-C, Intel Xeon Platinum 8488C)."]}